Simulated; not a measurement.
{"property": "hyperfine couplings of a paramagnetic defect, as ESR and ENDOR would see them", "host": "Hf₀.₅Zr₀.₅O₂ in hafnia's polar orthorhombic form, with Hf and Zr in alternate (001) planes", "formula": "HfZrO4", "defect": "Mn on a site of Hf", "symbol": "Mn_Hf", "charge": 1, "spin_S": "2", "method": "Every coupling is calculated by DFT, and not measured, in the plane-wave PAW program VASP 6.6.1 (a patched build), with the tensors as in Szász, Hornos, Marsman and Gali (Phys. Rev. B 88, 075202). Each is under its method's name: the screened hybrid HSE06; DD-PBE0, an unscreened hybrid with a share of 1/ε∞ = 0.205 of exact exchange (with ε∞ from r²SCAN in our DFT code); the meta-GGA r²SCAN; or the GGA PBEsol. With less exact exchange a trapped carrier tends to spread further. The cell has 144 sites, on r²SCAN's lattice from our DFT code, with the Γ point alone, a cutoff of 400 eV and the PAW files Hf_sv, Mn_pv, O and Zr_sv_GW. The starting structure and the spin came from an earlier search over sites, shapes and spins, in r²SCAN and HSE06 in our DFT code. HSE06 relaxed it at that spin, aiming at forces under 0.05 eV/Å. Each method was then made self-consistent at that one structure and spin, from HSE06's orbitals. The contact term includes VASP's perturbative term for the core's polarisation at Mn and O, which VASP finds with a GGA's potential in every method. It leaves out the frozen core's polarisation at Hf and Zr. No quadrupole coupling is given for Hf, as the field gradient there depends too much on the PAW file or on spin–orbit coupling. No zero-field splitting is given, since this method can't give one for spins on heavier atoms or on separate anions. The calculation is scalar-relativistic, with no spin–orbit coupling, and so has no g shift and no orbital term. It has no vibrations either. Nuclear spins, moments and abundances are from EasySpin's table, after Stone (IAEA INDC(NDS)-0658 and 0650).", "lab_check": "For transition-metal guests' own nuclei, the method missed its check against 28 measured couplings: HSE06's median error in a coupling's size was 39%, with 8 within 30%. DD-PBE0's was 39%, r²SCAN's 51% and PBEsol's 48%. Even the 16 d³ and d⁵ ions of V to Fe, which have little orbital moment, were all too small in size in HSE06, by 30 to 57%. The 5 d⁷ and d⁸ ions of Co, Ni and Cu, whose orbital term is left out, were all too large, by 15 to 216%. For nuclei other than transition-metal guests' own, the method passed its check against 73 measured couplings of 45 centres: HSE06's median error in a coupling's size was 7%, with 65 within 30%. DD-PBE0's was 7%, r²SCAN's 10% and PBEsol's 19%. HSE06's median error in 16 measured quadrupole couplings' sizes was 8%, and 58 of 71 centres had the point group of their source's model. Signs weren't checked, and many of the measured values were read from abstracts or from others' tables. Another 8 measured centres have no finished calculation.", "known_error": "In tests in HSE06 on a few centres, the largest coupling of the atom with the most spin changed by up to 7% in a cell twice as large (5 centres, in SiC, AlN, Si₃N₄ and HfO₂), by up to 3% with a higher cutoff and finer grids (9 centres), and by under 1% when relaxed further (10). In the first two of those tests, weaker couplings changed by up to 11% and 6%. All of those were at the Γ point. For five more centres in smaller cells of InGaZnO₄, In₂O₃ and ZnO, three of them at a mean-value point, the higher cutoff and finer grids changed none by over 4%. In narrower gaps the spin reaches further, and the errors are larger: for Se⁺ in Si, in PBEsol, 512 sites on a mesh changed the nearest Si's coupling by about 20%, and a weaker one by over a factor of two. Each PAW file was tested on a few small radicals or free ions, against all-electron X2C in PySCF in the same functional, with the coupling's operator by our own code. Each isotope below has VASP's error in a for the worst test with s-like spin, and for the worst with pure p or d spin, whose a comes from polarisation alone, where there was such a test. Those errors are percentages of the all-electron HSE06 value, and a positive one lies on the side away from zero. With p or d spin, much of r²SCAN's and PBEsol's difference from HSE06 in a is this error in the core's treatment, so b and the atoms' spins compare the functionals more fairly. The field gradients weren't tested in that way. Quadrupole couplings of B, Zn, Ga, Ge and In may be somewhat off. Searching 47 defects again, with three times the random moves, found a state that was over 0.1 eV lower at 5 of their 154 stable charges (3%), all in oxides.", "definitions": "Couplings are for H = S·A·I, with the state's whole spin S, and include the sign of the isotope's magnetic moment. The isotropic part a is the contact term. The axial part b is half of the dipolar principal value of largest size, so an axial tensor has a + 2b along its axis and a − b across it. At g = 2, 28.0 MHz splits a line by 1 mT. Vzz is the electric field gradient's principal value of largest size, and η is |Vxx − Vyy|/|Vzz|. In the methods other than HSE06, b and Vzz are from the principal values whose axes lie nearest to HSE06's. An atom's spin is the net spin, in electrons, of all the space that is nearer to it than to any other atom, so a vacancy's is shared among its neighbours. The parts by angular momentum are those within its PAW sphere, which misses much of a diffuse orbital and can take in some of a neighbour's. Places are in Å from the defect's middle. They and the axes are in the Cartesian frame of the primitive cell below. A small v is a vacancy.", "notes": ["The search's lowest state has opposed spins, whose couplings one determinant can't give, so the state with those spins parallel is given by our choice.", "Another state, with Sz = 1, was relaxed too, and in HSE06 lies 0.05 eV below this one, which is too close to tell which is the ground state. That one has opposed spins, and so is a mixture of spin states, whose own energies usually lie further apart.", "Spin lies in the d shell of Mn. Except in high-spin d⁵ and octahedral d³, the missing orbital term can change its couplings by up to a factor of three, or even their sign.", "A small a of Zr is rough, and wasn't used in finding the point group. The couplings were calculated with VASP's fine grid doubled. "], "structure_in_HSE06": {"in_words": "One Mn lies 0.40 Å from a 7-fold site of Hf, with 6 O at 1.87 to 1.99 Å.", "atoms_as_element_x_y_z_spin": ["Mn 0.00 0.00 0.00 2.98", "O 0.22 -1.02 1.55 0.01", "O 1.02 1.23 1.00 -0.03", "O 1.34 -1.05 -0.85 0.15", "O -1.49 0.93 0.85 -0.01", "O -1.03 -1.40 -0.93 0.81", "O 0.64 1.23 -1.43 0.00", "O -2.07 1.13 -1.67 0.02"]}, "spin_on_all_atoms_by_element": {"HSE06": {"Hf": 0.0, "Mn": 2.98, "O": 1.01, "Zr": 0.01}, "DD-PBE0": {"Hf": 0.0, "Mn": 2.93, "O": 1.06, "Zr": 0.01}, "r²SCAN": {"Hf": 0.0, "Mn": 2.84, "O": 1.15, "Zr": 0.01}, "PBEsol": {"Hf": 0.0, "Mn": 2.72, "O": 1.25, "Zr": 0.02}}, "isotopes": {"⁵⁵Mn": {"I": "5/2", "γ/2π_MHz/T": 10.529, "Q_barn": 0.33, "natural_abundance_percent": 100.0, "tests_on_radicals": {"with pure d spin": {"all_electron_a_in_HSE06_MHz": -291, "VASP's_error_percent": {"HSE06": -9, "r²SCAN": 13, "PBEsol": 0}}}}, "¹⁷O": {"I": "5/2", "γ/2π_MHz/T": -5.774, "Q_barn": -0.0256, "natural_abundance_percent": 0.038, "tests_on_radicals": {"with s-like spin": {"all_electron_a_in_HSE06_MHz": -275, "VASP's_error_percent": {"HSE06": 3, "r²SCAN": 15, "PBEsol": 6}}, "with pure p spin": {"all_electron_a_in_HSE06_MHz": -58.8, "VASP's_error_percent": {"HSE06": 5, "r²SCAN": 69, "PBEsol": 19}}, "VASP's_error_in_b_in_HSE06_percent": 2}}, "⁹¹Zr": {"I": "5/2", "γ/2π_MHz/T": -3.975, "Q_barn": -0.176, "natural_abundance_percent": 11.22, "tests_on_radicals": {"with pure d spin": {"all_electron_a_in_HSE06_MHz": 241, "VASP's_error_percent": {"HSE06": 16, "r²SCAN": 58}}, "with s-like spin": {"all_electron_a_in_HSE06_MHz": -255, "VASP's_error_percent": {"HSE06": -12, "r²SCAN": -9, "PBEsol": -10}}, "VASP's_error_in_b_in_HSE06_percent": 0}}, "¹⁷⁷Hf": {"I": "7/2", "γ/2π_MHz/T": 1.728, "Q_barn": 3.37, "natural_abundance_percent": 18.6, "tests_on_radicals": {"with pure d spin": "none", "with s-like spin": {"all_electron_a_in_HSE06_MHz": 511, "VASP's_error_percent": {"HSE06": 10, "r²SCAN": 10, "PBEsol": 12}}, "VASP's_error_in_b_in_HSE06_percent": -7}}}, "about_the_shells": "No symmetry was imposed on the runs. The approximate point group has those of the crystal's operations that keep the nearby atoms within 0.07 Å (0.2 Å in a flexible network, if its bonds match), and the main spins and their couplings within 15%, in HSE06 or on a mesh if one was run. Spins and tensors are averaged over it, since the supercell and its k-point often have less symmetry than the defect. Where they split like nuclei by more than that, the group found is too low. A shell is the nuclei of one element that lie about as far from the defect's middle and whose principal values match within about 5% of the largest, by symmetry or by chance. Its values are their mean, and its place, neighbours and axis are those of one of them. Only the defect's own atoms, those with the most spin and the most strongly coupled are given, and none that lies nearly as close to the defect's image in the next cell. The values are for one frozen structure, whose spin can be gathered on fewer atoms than ESR finds. A real centre that hops or tunnels between like distortions shows their average, and one on another of the host's sites may differ.", "approximate_point_group": "C1", "shells": [{"nucleus": "⁵⁵Mn", "count": 1, "role": "the defect's own and the one with the most spin in HSE06", "place_Å": "0.00 0.00 0.00", "neighbours": "6 O at 1.87 to 1.99 Å", "spin_on_each_atom": {"HSE06": 2.982, "DD-PBE0": 2.934, "r²SCAN": 2.843, "PBEsol": 2.723}, "spin_in_its_sphere_in_HSE06": {"s": 0.015, "p": 0.028, "d": 2.935}, "isotropic_a_MHz": {"HSE06": -99.7, "DD-PBE0": -99.4, "r²SCAN": -87.3, "PBEsol": -91.5}, "core's_part_of_a_in_HSE06_MHz": -192, "axial_b_MHz": {"HSE06": -6.09, "DD-PBE0": -6.05, "r²SCAN": -5.2, "PBEsol": -5.6}, "principal_values_in_HSE06_MHz": [-112, -98.6, -88.5], "quadrupole_coupling_eQVzz/h_MHz": {"HSE06": -10.9, "DD-PBE0": -10.0, "r²SCAN": -10.9, "PBEsol": -6.37}, "η_in_HSE06": 0.88}, {"nucleus": "¹⁷O", "count": 1, "place_Å": "-1.03 -1.40 -0.93", "from_the_nearest_atom_with_the_most_spin_Å": 1.97, "neighbours": "1 Mn at 1.97 Å, 1 Zr at 2.41 Å and 1 Hf at 2.51 Å", "spin_on_each_atom": {"HSE06": 0.808, "DD-PBE0": 0.785, "r²SCAN": 0.739, "PBEsol": 0.628}, "spin_in_its_sphere_in_HSE06": {"s": 0.012, "p": 0.649}, "isotropic_a_MHz": {"HSE06": -12.4, "DD-PBE0": -11.3, "r²SCAN": -23.5, "PBEsol": -6.4}, "core's_part_of_a_in_HSE06_MHz": 26.0, "axial_b_MHz": {"HSE06": -30.3, "DD-PBE0": -29.4, "r²SCAN": -27.5, "PBEsol": -21.9}, "principal_values_in_HSE06_MHz": [-73.1, 20.2, 15.5], "axis_of_b_in_HSE06": "0.88 -0.45 0.14", "quadrupole_coupling_eQVzz/h_MHz": {"HSE06": -12.2, "DD-PBE0": -11.7, "r²SCAN": -10.5, "PBEsol": -7.66}, "η_in_HSE06": 0.54}, {"nucleus": "¹⁷O", "count": 1, "place_Å": "1.34 -1.05 -0.85", "from_the_nearest_atom_with_the_most_spin_Å": 1.9, "neighbours": "1 Mn at 1.90 Å, 1 Hf at 2.10 Å and 1 Zr at 2.26 Å", "spin_on_each_atom": {"HSE06": 0.154, "DD-PBE0": 0.177, "r²SCAN": 0.208, "PBEsol": 0.249}, "spin_in_its_sphere_in_HSE06": {"s": 0.004, "p": 0.125}, "isotropic_a_MHz": {"HSE06": -6.06, "DD-PBE0": -5.93, "r²SCAN": -9.38, "PBEsol": -4.14}, "core's_part_of_a_in_HSE06_MHz": 5.29, "axial_b_MHz": {"HSE06": -8.46, "DD-PBE0": -9.0, "r²SCAN": -9.5, "PBEsol": -10.2}, "principal_values_in_HSE06_MHz": [-23.0, 5.31, -0.5], "axis_of_b_in_HSE06": "0.88 0.43 0.22", "quadrupole_coupling_eQVzz/h_MHz": {"HSE06": -3.71, "DD-PBE0": -3.52, "r²SCAN": -3.25, "PBEsol": -3.07}, "η_in_HSE06": 0.31}, {"nucleus": "¹⁷O", "count": 1, "place_Å": "1.02 1.23 1.00", "from_the_nearest_atom_with_the_most_spin_Å": 1.88, "neighbours": "1 Mn at 1.88 Å, 1 Hf at 2.14 Å and 2 Zr at 2.15 to 2.33 Å", "spin_on_each_atom": {"HSE06": -0.035, "DD-PBE0": -0.025, "r²SCAN": -0.008, "PBEsol": 0.011}, "spin_in_its_sphere_in_HSE06": {"s": -0.001, "p": -0.041}, "isotropic_a_MHz": {"HSE06": 1.46, "DD-PBE0": 1.11, "r²SCAN": 0.24, "PBEsol": 0.35}, "core's_part_of_a_in_HSE06_MHz": -1.6, "axial_b_MHz": {"HSE06": 3.09, "DD-PBE0": 2.79, "r²SCAN": 2.19, "PBEsol": 1.82}, "principal_values_in_HSE06_MHz": [7.65, -2.5, -0.76], "axis_of_b_in_HSE06": "0.54 0.61 0.59", "quadrupole_coupling_eQVzz/h_MHz": {"HSE06": -3.84, "DD-PBE0": -3.73, "r²SCAN": -3.47, "PBEsol": -3.03}, "η_in_HSE06": 0.35}, {"nucleus": "¹⁷O", "count": 1, "place_Å": "-3.73 -1.08 -0.98", "from_the_nearest_atom_with_the_most_spin_Å": 4.01, "neighbours": "2 Hf at 2.01 to 2.23 Å and 1 Zr at 2.16 Å", "spin_on_each_atom": {"HSE06": 0.047, "DD-PBE0": 0.051, "r²SCAN": 0.062, "PBEsol": 0.082}, "spin_in_its_sphere_in_HSE06": {"s": 0.002, "p": 0.043}, "isotropic_a_MHz": {"HSE06": -2.37, "DD-PBE0": -2.25, "r²SCAN": -3.14, "PBEsol": -1.71}, "core's_part_of_a_in_HSE06_MHz": 1.76, "axial_b_MHz": {"HSE06": -2.23, "DD-PBE0": -2.38, "r²SCAN": -2.81, "PBEsol": -3.35}, "principal_values_in_HSE06_MHz": [-6.83, -0.16, -0.1], "axis_of_b_in_HSE06": "0.99 0.13 0.07", "quadrupole_coupling_eQVzz/h_MHz": {"HSE06": 1.73, "DD-PBE0": 1.7, "r²SCAN": 1.6, "PBEsol": 1.55}, "η_in_HSE06": 0.53}, {"nucleus": "¹⁷O", "count": 1, "place_Å": "0.22 -1.02 1.55", "from_the_nearest_atom_with_the_most_spin_Å": 1.87, "neighbours": "1 Mn at 1.87 Å and 2 Zr at 2.07 to 2.22 Å", "spin_on_each_atom": {"HSE06": 0.005, "DD-PBE0": 0.016, "r²SCAN": 0.034, "PBEsol": 0.056}, "spin_in_its_sphere_in_HSE06": {"p": -0.008}, "isotropic_a_MHz": {"HSE06": -0.78, "DD-PBE0": -0.98, "r²SCAN": -2.23, "PBEsol": -1.13}, "core's_part_of_a_in_HSE06_MHz": -0.14, "axial_b_MHz": {"HSE06": 3.28, "DD-PBE0": 3.09, "r²SCAN": 2.69, "PBEsol": 2.61}, "principal_values_in_HSE06_MHz": [5.78, -4.66, -3.45], "axis_of_b_in_HSE06": "0.40 -0.49 0.78", "quadrupole_coupling_eQVzz/h_MHz": {"HSE06": -4.94, "DD-PBE0": -4.82, "r²SCAN": -4.54, "PBEsol": -4.07}, "η_in_HSE06": 0.53}, {"nucleus": "⁹¹Zr", "count": 1, "place_Å": "-0.62 2.30 2.26", "from_the_nearest_atom_with_the_most_spin_Å": 3.28, "neighbours": "7 O at 2.02 to 2.33 Å", "spin_on_each_atom": {"HSE06": 0.004, "DD-PBE0": 0.004, "r²SCAN": 0.004, "PBEsol": 0.006}, "spin_in_its_sphere_in_HSE06": {"s": 0.002, "p": 0.001, "d": 0.002}, "isotropic_a_MHz": {"HSE06": -3.42, "DD-PBE0": -3.5, "r²SCAN": -3.35, "PBEsol": -4.34}, "axial_b_MHz": {"HSE06": -0.42, "DD-PBE0": -0.43, "r²SCAN": -0.43, "PBEsol": -0.5}, "principal_values_in_HSE06_MHz": [-4.26, -3.08, -2.92], "axis_of_b_in_HSE06": "-0.17 0.63 0.76", "quadrupole_coupling_eQVzz/h_MHz": {"HSE06": 26.1, "DD-PBE0": 26.1, "r²SCAN": 25.9, "PBEsol": 25.8}, "η_in_HSE06": 0.91}, {"nucleus": "¹⁷⁷Hf", "count": 1, "place_Å": "2.35 2.32 -0.26", "from_the_nearest_atom_with_the_most_spin_Å": 3.32, "neighbours": "7 O at 2.02 to 2.35 Å", "spin_on_each_atom": {"HSE06": 0.002, "DD-PBE0": 0.002, "r²SCAN": 0.003, "PBEsol": 0.003}, "spin_in_its_sphere_in_HSE06": {"d": 0.002}, "isotropic_a_MHz": {"HSE06": 2.66, "DD-PBE0": 2.69, "r²SCAN": 2.71, "PBEsol": 3.02}, "axial_b_MHz": {"HSE06": 0.26, "DD-PBE0": 0.27, "r²SCAN": 0.26, "PBEsol": 0.31}, "principal_values_in_HSE06_MHz": [3.19, 2.48, 2.32], "axis_of_b_in_HSE06": "0.81 0.58 -0.09"}], "agreement_between_methods": {"about": "Each is against HSE06. The overlap is 1 − Σ|s − s′|/Σ(|s| + |s′|) over all atoms, and is 1 where their spins are the same. The counts and the mean are over the shells above that have a principal value of 5 MHz or more in HSE06, and the mean is of the changes' sizes, in the principal value whose axis lies nearest to that of HSE06's largest. DD-PBE0 has nearly HSE06's share of exact exchange in this host, so their agreement is little test.", "DD-PBE0": {"overlap_of_the_atoms'_spins": 0.98, "shells_with_the_same_sign_of_a": "6 of 6", "same_strongest_shell": true, "mean_change_in_the_largest_principal_value_percent": 6}, "r²SCAN": {"overlap_of_the_atoms'_spins": 0.95, "shells_with_the_same_sign_of_a": "6 of 6", "same_strongest_shell": true, "mean_change_in_the_largest_principal_value_percent": 26}, "PBEsol": {"overlap_of_the_atoms'_spins": 0.89, "shells_with_the_same_sign_of_a": "6 of 6", "same_strongest_shell": true, "mean_change_in_the_largest_principal_value_percent": 24}}, "host_crystal": {"space_group": "Pc", "primitive_cell_Å": ["0.0000 5.0511 0.0000", "-0.0077 0.0000 5.0781", "5.2654 0.0000 -0.0080"], "supercell_matrix": [[-2, 1, -1], [1, -2, -1], [-1, -2, 1]], "nearest_image_Å": 12.5}, "run_times": ["a rough start in PBEsol or PBEsol+U, an HSE06 relaxation, and the couplings in HSE06 and then in the three other methods, in VASP (144 atoms): 12,639 s on 16 vCPUs (Intel Xeon).", "a rough start in PBEsol or PBEsol+U and an HSE06 relaxation of the other state, in VASP (144 atoms): 12,267 s on 16 vCPUs (Intel Xeon)."]}